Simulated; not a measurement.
{"formula": "Ti3RhN", "space_group": "Pm-3m", "property": "orbital make-up of the electronic states", "method": {"name": "r²SCAN, with Löwdin's projections of the states", "program": "our DFT code", "known_error": "In our tests on 61 crystals, our DFT code and VASP agreed within 0.05 eV on a centre and 1 point on a share nine times in ten, but another choice of orbitals often changes a share by 10 to 60% of itself, and typically moves a centre by 0.1 eV, or by 0.3 for an early metal's d and 0.7 for a metal's p."}, "notes": ["Our DFT code projects the states on free atoms' orbitals, made orthogonal by Löwdin's method, and our own script averages over energy, so counts and shares are approximate.", "A shell's centre is the mean energy of the middle 80% of its filled states, over all its element's atoms, and its marks are the means around their 10% and 90% points. Its count includes its share of the bonds, so a formally empty shell has one too.", "What a shell has below the lowest energy that is counted, as in the 2s bands of N, O and F, is left out, so its count can be short.", "Energies are from the Fermi level, and states are counted down to −12 eV. A shell may have gaps between its marks, so its centre is a mean and needn't be a level. Weight in a distant band can pull a mark far out, and the centre too.", "Densities of states are of both spins, and are converged to about 5%, except beside narrow peaks and in dips. Those at the Fermi level are averaged over about 0.1 eV, so beside a steep edge they take in its tail.", "The rest of the states lies in shells that aren't named, such as most elements' outer s, or in no orbital, as between the atoms. Most metals' empty p shells aren't projected on, so their neighbours' counts and shares take in part of that weight."], "caution": "The crystal's structure or ground state is in some doubt; see the notes after the results.", "values": {"filled_shells": {"Ti 3d": {"electrons_per_atom": 2.7, "centre_eV": -2.06, "lower_mark_eV": -5.5, "upper_mark_eV": -0.3}, "Rh 4d": {"electrons_per_atom": 8.3, "centre_eV": -2.5, "lower_mark_eV": -3.3, "upper_mark_eV": -1.1}, "N 2p": {"electrons_per_atom": 4.2, "centre_eV": -5.45, "lower_mark_eV": -6.6, "upper_mark_eV": -3.7}}, "states_at_the_fermi_level_per_eV_per_atom": 0.66, "mean_states_per_eV_per_atom_in_ranges_from_the_fermi_level": {"−1.5 to 0 eV": 0.78, "−0.3 to 0 eV": 1.02, "0 to 0.3 eV": 0.48, "0 to 1.5 eV": 0.89}, "shares_at_the_fermi_level_percent": {"Ti 3d": 65, "Rh 4d": 18, "N 2p": 1, "the rest": 16}, "states_at_the_fermi_level_per_eV_per_atom_of_its_element": {"Ti 3d": 0.71, "Rh 4d": 0.59, "N 2p": 0.025}}, "structure": {"cell": {"a": 4.072}, "sites": [["Ti", "3c", 0, 0.5, 0.5], ["Rh", "1a", 0, 0, 0], ["N", "1b", 0.5, 0.5, 0.5]], "relaxed_in": "r²SCAN", "starting_structure": "a calculated one from the Alexandria database"}, "ground_state": {"method": "r²SCAN", "program": "our DFT code", "energy_above_hull_meV_per_atom": 79, "magnetic_order": "none"}, "notes_on_the_results": {"notes": ["Within 1.5 eV of the Fermi level the density of states, per eV and atom and averaged over about 0.1 eV, is highest (1.31) at +1.15 eV. Within 1.5 eV of the Fermi level it is lowest (0.35) at −1.05 eV.", "The remaining notes are on the crystal's structure and ground state.", "The crystal lies 79 meV per atom above another structure of this formula, one from Alexandria in space group Cmcm."]}, "run_times": {"this_property": ["Our DFT code, r²SCAN single point with density of states (5 atoms, 9×9×9 k-mesh, 16×16×16 k-mesh for the density of states): 8 s on 4 vCPUs (Intel Xeon)."]}}